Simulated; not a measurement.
{"formula": "AsSeS", "space_group": "C2/m", "property": "refractive index and optical absorption", "method": {"name": "r²SCAN+rVV10 by independent particles, moved to HSE06's gap, without excitons, local fields, phonons or spin–orbit coupling", "program": "dft", "known_error": "In our tests on 54 crystals with direct gaps over 1.2 eV, it missed the refractive index measured below the gap by 3% on average, while Abbe numbers were about a quarter too high, and absorption near the edge was often only half the measured."}, "notes": ["Local fields would lower the index and the absorption most for light polarised perpendicular to its layers. In our tests on four layered semiconductors, that index less the one within the layers was 0.2 to 0.6 too high, so a large birefringence may be half the real one, and a small one many times too small or of the wrong sign.", "Coordinates of k are in the reciprocal axes of the conventional cell."], "caution": "Some of these results are doubtful; see the notes after them.", "values": {"refractive_index_at_long_wavelengths": 3.91, "electronic_permittivity": 15.3, "refractive_index_at_589_nm": 5.42, "refractive_index_at_589_nm_by_polarisation": {"at 6° from a": 3.5, "nearly perpendicular to the ab plane": 6.0, "along b": 6.31}, "birefringence_at_long_wavelengths": 1.122, "birefringence_at_589_nm": 2.811, "abbe_number": null, "onset_of_direct_absorption_at_1_per_μm_eV": 1.24, "onset_above_band_gap_eV": 0.52, "onset_of_direct_absorption_at_10_per_μm_eV": 2.09, "direct_absorption_at_589_nm_per_μm": 11, "efficiency_of_an_ideal_solar_cell_0.5_μm_thick_by_direct_absorption_percent": 15.6}, "structure": {"cell": {"a": 10.626, "b": 3.781, "c": 8.668, "beta": 128.7}, "sites": [["As", "4i", 0.2349, 0, 0.1699], ["Se", "4i", 0.4345, 0, 0.1259], ["S", "4i", 0.1203, 0, 0.5642]], "relaxed_in": "r²SCAN+rVV10", "starting_structure": "a calculated one from the Alexandria database"}, "ground_state": {"method": "r²SCAN+rVV10", "program": "dft", "energy_above_hull_meV_per_atom": 110, "magnetic_order": "none"}, "notes_on_the_results": {"notes": ["Every transition is moved up by 0.43 eV, which makes the least direct gap 1.04 eV, as in HSE06. The band gap in HSE06 is 0.72 eV, and without phonons nothing is absorbed between the two.", "The transition across r²SCAN+rVV10's least direct gap, at a point near k = (1, 0.08, −0.5), is weak: its Kane energy 2|p|²/m is 0.04 eV, as a mean over polarisations. The first transition at that point whose mean Kane energy is 1 eV or more lies 1.15 eV higher.", "Some polarisation reaches 1 per μm at 1.23 eV, and at 1.49 eV all of them do, a spread of 0.26 eV. The first polarisation lies at 53° from a and the last at 17° from c, 87° apart.", "Up to 8 eV, the mean ε₂, smoothed, has a peak of 26 at 3.0 eV.", "Light of 589 nm lies above the direct gap, so the index there is the real part of a complex one, which we haven't tested and which can change fast with the wavelength. The mean index rises by 0.3537 from 656 to 486 nm, for an Abbe number of 12.5, which doesn't count, since the crystal absorbs at or near those wavelengths.", "Sunlight (AM1.5G) offers 59.8 mA/cm² above the band gap of 0.72 eV, of which a film 500 nm thick on a mirror, with no reflection at its front, absorbs 39.5 by direct transitions. With only the radiative loss of a perfect absorber with that gap, a film's efficiency would be 15.6%. With so indirect a gap a real film also absorbs with a phonon's help, as silicon does, and could be far more efficient.", "The onsets share the error of HSE06's gap. In our tests on 27 semiconductors to which it gave under 1 eV, HSE06 missed the measured gap by 0.2 eV on average.", "The remaining notes are on the crystal's structure and ground state.", "In r²SCAN+rVV10, a gap as narrow as this crystal's is often half the real one, or less."]}, "run_times": {"this_property": ["HSE06 single point with band energies (6 atoms, 135 k-points, bands at 12 k-points): 15 s on 16 vCPUs (AMD EPYC).", "r²SCAN+rVV10 single point with independent-particle optics, 2 runs (6 atoms, 240 k-points): 18 s (1 k-point for the optics, 10 empty bands) and 4.8 min (26 empty bands) on 4 vCPUs (AMD EPYC).", "Together these used 24 vCPU-minutes."]}}